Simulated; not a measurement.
{"formula": "HgBeS2", "space_group": "Pmn2_1", "property": "band gap", "method": {"name": "HSE06, without phonons or spin–orbit coupling, but for the values that name the coupling", "program": "dft", "known_error": "In our tests on 150 semiconductors to which it gave 1 to 4 eV, HSE06 missed the measured gap by 0.3 eV on average, and was up to about 1 eV too narrow in ionic ones."}, "notes": ["The change that spin–orbit coupling makes to the gap is from HSE06 made self-consistent with it.", "Coordinates of k are in the reciprocal axes of the conventional cell."], "values": {"band_gap_eV": 1.98, "gap_type": "indirect", "valence_top_at": "zone-boundary point k = (0, 0.5, 0)", "conduction_bottom_at": "Γ", "least_direct_gap_eV": 2.05, "least_direct_gap_at": "Γ", "band_gap_with_spin_orbit_eV": 1.98, "least_direct_gap_with_spin_orbit_eV": 2.05}, "structure": {"cell": {"a": 3.707, "b": 7.731, "c": 5.376}, "sites": [["Hg", "2a", 0, 0.1528, 0], ["Be", "2a", 0, 0.6089, 0.0094], ["S", "2a", 0, 0.4153, 0.7267], ["S", "2a", 0, 0.8467, 0.8293]], "relaxed_in": "r²SCAN", "starting_structure": "a calculated one from the Alexandria database"}, "ground_state": {"method": "r²SCAN", "program": "dft", "energy_above_hull_meV_per_atom": 84, "band_gap_eV": 1.4, "band_gap_with_spin_orbit_eV": 1.4, "magnetic_order": "none"}, "run_times": {"this_property": ["HSE06 single point with band energies, 2 runs (8 atoms): 13 s (45 k-points, bands at 1 k-point) and 20 s (108 k-points, bands at 4 k-points) on 16 vCPUs (AMD EPYC).", "HSE06+SOC single point with band energies (8 atoms, 45 k-points, bands at 1 k-point): 47 s on 16 vCPUs (AMD EPYC).", "Together these used 21 vCPU-minutes."]}}